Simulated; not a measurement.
{"formula": "Cu2Zn0.667Mg0.333SiSe4", "space_group": "Pmn2_1", "property": "random alloy", "of": {"alloy": "Cu2Zn1-xMgxSiSe4", "x": 0.333}, "method": {"name": "r²SCAN on a special quasirandom cell of 96 atoms, at 0 K and without the entropy of mixing; the gap is HSE06's without spin–orbit coupling, self-consistent on one k-point, plus what a dense mesh adds in the end members, and with degenerate band edges averaged", "program": "The DFT code, and icet 4.0 for the arrangement", "known_error": "In our tests on 80 compounds of Cu or Ag, HSE06 missed the measured gap by 0.35 eV on average, and was usually too narrow."}, "notes": ["The gap with spin–orbit coupling is HSE06's, less the 0.02 eV that the coupling takes from the end members' gaps in r²SCAN, in proportion.", "In our tests two codes' mixing energies differed by up to 1.3 meV per atom, which here would be 0.05 eV in the interaction parameter.", "The cell holds only 4 Mg atoms, so it is a rough stand-in for a random alloy, above all for the bowing.", "The distances are means over each shared site's 4 nearest atoms.", "The formation energy is relative to fcc Cu, hcp Mg, hcp Zn, diamond Si and trigonal Se."], "structure": {"cell": {"a": 7.809, "b": 6.775, "c": 6.474}, "sites": [["Cu", "4b", 0.2476, 0.1743, 0], [{"Zn": 0.667, "Mg": 0.333}, "2a", 0, 0.3476, 0.4897], ["Si", "2a", 0, 0.6714, 0.9904], ["Se", "2a", 0, 0.3507, 0.8773], ["Se", "2a", 0, 0.6863, 0.3461], ["Se", "4b", 0.2371, 0.8383, 0.8696]], "relaxed_in": "r²SCAN", "starting_structure": "one between the relaxed Cu2ZnSiSe4 and Cu2MgSiSe4, both begun in the structure of Cu2ZnSiSe4, which is a calculated one from the Materials Project"}, "values": {"band_gap_eV": 1.78, "band_gap_with_spin_orbit_eV": 1.76, "gap_type": "direct", "valence_top_at": "Γ", "conduction_bottom_at": "Γ", "bowing_at_this_x_eV": 0.18, "end_members_gaps_in_this_structure_eV": {"Cu2ZnSiSe4": 1.68, "Cu2MgSiSe4": 2.1}, "mixing_energy_meV_per_atom": 1.2, "interaction_parameter_eV_per_shared_site": 0.043, "formation_energy_eV_per_atom": -0.538, "density_g_per_cm3": 5.07, "volume_Å3_per_atom": 21.41, "volume_above_vegards_law_percent": 0.0, "mean_nearest_neighbour_distances_Å": {"Zn–Se": 2.48, "Mg–Se": 2.57}}, "ground_state": {"method": "r²SCAN", "program": "dft", "energy_above_hull_meV_per_atom": 9}, "notes_on_the_results": {"notes": ["Among measured and predicted phases the hull is of Cu3SiSe4 (I-42m), ZnSe (F-43m), Mg2SiSe4 (Pnma), SiSe2 (P2_1/c) and Cu4Si (P2_13), and lies 8 meV per atom below the end members in this structure, from which the mixing energy is taken.", "The structure is the supercell's average, in Cu2ZnSiSe4's symmetry, and the atoms lie up to 0.10 Å from its sites. A learned potential took the relaxation's first steps, and DFT finished it.", "The SiSe₂ on the hull lies 9 meV per atom below a measured form, which is in space group Ibam (COD 2107125)."]}, "run_times": {"this_property": ["r²SCAN single point, 3 runs (16 atoms): from 18 s (128 k-points) to 59 s (120 k-points) on 4 vCPUs, summing to 1.7 min.", "r²SCAN relaxation (16 atoms, 54 k-points, 5 steps): 54 s on 4 vCPUs (Intel Xeon 6975P-C).", "r²SCAN single point with band energies (16 atoms, 72 k-points, bands at 92 k-points): 1.9 min on 4 vCPUs (Intel Xeon 6975P-C).", "r²SCAN single point with band energies (16 atoms, 72 k-points, bands at 4 k-points): 8 s on 16 vCPUs (AMD EPYC).", "The learned potential PET-MAD, first guess at the structure, which DFT may not use (16 atoms): 51 s on 4 vCPUs (AMD EPYC).", "r²SCAN single point, 4 runs (16 atoms): from 33 s (48 k-points) to 39 s (120 k-points) on 4 vCPUs (AMD EPYC), summing to 2.4 min.", "r²SCAN relaxation (16 atoms, 36 k-points, 5 steps): 27 s on 4 vCPUs (AMD EPYC).", "r²SCAN relaxation (96 atoms, 2×2×2 k-mesh, 4 steps): 2.2 min on 16 vCPUs (AMD EPYC).", "r²SCAN single point with band energies, 2 runs: 24 s (16 atoms, 36 k-points, bands at 66 k-points) and 30 s (96 atoms, 1 k-point, bands at 2 k-points) on 16 vCPUs.", "r²SCAN single point with band energies, 3 runs (16 atoms): from 14 s (6 k-points, bands at 3 k-points) to 16 s (36 k-points, bands at 4 k-points) on 4 vCPUs (AMD EPYC), summing to 44 s.", "The learned potential PET-MAD, relaxations of the shaken end members, with the choice of their supercell (96 atoms): 58 s on 4 vCPUs (AMD EPYC).", "HSE06 single point with band energies, 4 runs (16 atoms, bands at 3 k-points): from 31 s (6 k-points) to 47 s (54 k-points) on 16 vCPUs (AMD EPYC), summing to 2.6 min.", "icet and the learned potential PET-MAD, search for a special quasirandom structure, and its relaxation to start DFT from (96 atoms): 42 s on 4 vCPUs (AMD EPYC).", "r²SCAN+SOC single point with band energies, 2 runs (16 atoms, 6 k-points, bands at 3 k-points): 38 to 39 s each on 4 vCPUs (AMD EPYC).", "HSE06 single point with unfolded bands (96 atoms, 1 k-point, bands at 2 k-points): 31 min on 32 vCPUs (AMD EPYC).", "Together these used 19 vCPU-hours.", "Its runs, timed or not, include those on its pure end members."]}}